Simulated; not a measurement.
{"formula": "HfPtSi", "space_group": "Pnma", "property": "band gap", "method": {"name": "HSE06, without phonons or spin–orbit coupling, but for the values that name the coupling", "program": "dft", "known_error": "In our tests HSE06 closed several narrow gaps, of up to 0.3 eV, and an optical one of 0.75 eV. A zero can also be false where the real crystal has a lower symmetry."}, "structure": {"cell": {"a": 6.565, "b": 3.887, "c": 7.524}, "sites": [["Hf", "4c", 0.0251, 0.25, 0.177], ["Pt", "4c", 0.145, 0.25, 0.5656], ["Si", "4c", 0.2611, 0.25, 0.8776]], "relaxed_in": "r²SCAN", "starting_structure": "a measured one from the Crystallography Open Database"}, "values": {"band_gap_eV": 0.0, "band_gap_with_spin_orbit_eV": 0.0}, "ground_state": {"method": "r²SCAN", "program": "dft", "energy_above_hull_meV_per_atom": 0, "band_gap_eV": 0.0, "band_gap_with_spin_orbit_eV": 0.0, "magnetic_order": "none"}, "notes_on_the_results": {"notes": ["The valence and conduction bands overlap, by at least 0.33 eV.", "When HSE06 is made self-consistent with spin–orbit coupling, any gap is still under 0.05 eV."]}, "run_times": {"this_property": ["HSE06 single point with band energies (12 atoms, 72 k-points, bands at 6 k-points): 2.3 min on 16 vCPUs (AMD EPYC).", "HSE06+SOC single point with band energies (12 atoms, 72 k-points, bands at 2 k-points): 8.3 min on 32 vCPUs (AMD EPYC).", "Together these used 5.0 vCPU-hours."]}}